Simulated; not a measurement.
{"formula": "In2VO5", "space_group": "Pna2_1", "property": "surface energy and band edges", "of": {"face": "(0 1 0)", "termination": "O, with O at 0.62 Å and V at 1.07 Å beneath it as cut"}, "method": {"name": "r²SCAN+U (U = 1 eV on V) on a slab", "program": "dft"}, "notes": ["The cut parts a slightly buckled plane of atoms, and a face that ends in the whole plane can have very different values.", "The cut breaks 15.9 In–O (2.22 Å) and 8.0 V–O (2.25 Å) bonds per nm², for the two new faces together.", "In the slab, the orbitals that have a U started from the crystal's own filling. The free atoms were slightly shaken. The outer ions' other fillings weren't searched, and one may lie lower.", "The slab is bare and stoichiometric. A learned potential (PET-OMat) chose its cut and starting positions, from which r²SCAN+U relaxed it.", "The remaining notes are on the crystal's structure and ground state.", "r²SCAN+U can choose the wrong magnetic order, or give one to a crystal that really has none.", "A U can give moments to a compound with one d electron that really has none, as it does the metal SrVO₃, and VO₂, whose ions really pair.", "With a U, an order of the d orbitals can distort a crystal far more than it really does."], "caution": "Some of these results are doubtful; see the notes after them.", "values": {"surface_energy_J_per_m2": null, "ionisation_energy_eV": null, "electron_affinity_eV": null}, "structure": {"cell": {"a": 7.264, "b": 14.917, "c": 3.458}, "sites": [["In", "4a", 0.1, 0.0836, 0], ["In", "4a", 0.1711, 0.7398, 0.0025], ["V", "4a", 0.1078, 0.423, 0.9766], ["O", "4a", 0.0621, 0.1758, 0.5017], ["O", "4a", 0.0686, 0.4531, 0.4974], ["O", "4a", 0.1269, 0.6499, 0.4985], ["O", "4a", 0.1554, 0.9944, 0.4991], ["O", "4a", 0.2395, 0.3224, 0.0089]], "relaxed_in": "r²SCAN+U (U = 1 eV on V)", "starting_structure": "a measured one from the Crystallography Open Database", "slab": {"atoms": 32, "thickness_A": 14.9, "surface_cell": {"a": 3.46, "b": 7.26, "gamma": 90.0}}}, "ground_state": {"method": "r²SCAN+U", "program": "dft", "energy_above_hull_meV_per_atom": 0, "magnetic_order": "ferromagnetic", "kind_of_order_is_decided_in_this_method": false}, "notes_on_the_results": {"notes": ["The slab, or the cell that it's set against, may not have kept the crystal's state of spins and orbitals. So its figures are unreliable, and none is given as a value.", "The remaining notes are on the crystal's structure and ground state.", "The crystal's relaxation began in space group Pnma with 32 atoms in the primitive cell, and didn't keep that symmetry.", "The magnetic order is undecided, since the lowest states are too close to rank with confidence.", "The gap depends on the order: in r²SCAN+U and on the same k-points, another state, with opposed spins and no net moment, has a gap that is 0.10 eV wider."], "on_the_method": {"known_error": "None applies, since it gives no value."}}, "run_times": {"this_property": ["The learned potential PET-OMat, first guess at the structure, which DFT may not use (32 atoms): 8 s on 4 vCPUs (AMD EPYC).", "The learned potential PET-OMat, screening and relaxations of candidate slabs, 4 runs: from 71 s (at most 96 atoms, 1 face) to 9.9 min (at most 200 atoms, 7 faces) on 16 vCPUs (AMD EPYC), summing to 17 min.", "r²SCAN+U relaxation in a fixed cell, 6 runs (spin-polarised): from 12 min (32 atoms, 90 k-points, 8 steps) to 80 min (64 atoms, 14 k-points, cell with vacuum, 19 steps) on 16 vCPUs (AMD EPYC), summing to 3.1 h.", "r²SCAN+U relaxation in a fixed cell, 4 runs (spin-polarised, cell with vacuum): from 25 min (64 atoms, 33 k-points, 4 steps) to 2.9 h (64 atoms, 14 k-points, 11 steps) on 32 vCPUs (AMD EPYC), summing to 4.9 h.", "r²SCAN+U single point, 8 runs (spin-polarised): from 61 s (32 atoms, 90 k-points) to 7.8 min (64 atoms, 10 k-points, cell with vacuum) on 16 vCPUs (AMD EPYC), summing to 31 min.", "r²SCAN+U single point, 4 runs (spin-polarised): from 4.0 min (32 atoms, 640 k-points) to 20 min (64 atoms, 64 k-points, cell with vacuum) on 32 vCPUs (AMD EPYC), summing to 44 min.", "r²SCAN+U single point with band energies, 2 runs (96 atoms, 18 k-points, bands at 29 k-points, spin-polarised, cell with vacuum): 21 to 37 min each on 32 vCPUs (Intel Xeon).", "r²SCAN+U single point with band energies (32 atoms, 24 k-points, bands at 1 k-point, spin-polarised): 80 s on 4 vCPUs (AMD EPYC).", "r²SCAN+U single point with band energies (32 atoms, 72 k-points, bands at 1 k-point, spin-polarised): 55 s on 16 vCPUs (AMD EPYC).", "HSE06 single point with band energies (32 atoms, 24 k-points, bands at 6 k-points, spin-polarised): 11 min on 16 vCPUs (AMD EPYC).", "HSE06 single point, unfinished, 2 runs (64 atoms, 10 k-points, spin-polarised, cell with vacuum): 20 h each on 16 vCPUs (AMD EPYC).", "r²SCAN+U relaxation in a fixed cell, with its SCF unconverged (64 atoms, 14 k-points, spin-polarised, cell with vacuum, 2 steps): 31 min on 16 vCPUs (AMD EPYC).", "Together these used 925 vCPU-hours.", "These runs were for 4 cuts of its faces together."]}}